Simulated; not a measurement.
{"formula": "Mg3Ag5", "space_group": "P4/mmm", "property": "orbital make-up of the electronic states", "method": {"name": "r²SCAN, with Löwdin's projections of the states", "program": "our DFT code", "known_error": "In our tests on 61 crystals, our DFT code and VASP agreed within 0.05 eV on a centre and 1 point on a share nine times in ten, but another choice of orbitals often changes a share by 10 to 60% of itself, and typically moves a centre by 0.1 eV, or by 0.3 for an early metal's d and 0.7 for a metal's p."}, "notes": ["Our DFT code projects the states on free atoms' orbitals, made orthogonal by Löwdin's method, and our own script averages over energy, so counts and shares are approximate.", "A shell's centre is the mean energy of the middle 80% of its filled states, over all its element's atoms, and its marks are the means around their 10% and 90% points. Its count includes its share of the bonds, so a formally empty shell has one too.", "Energies are from the Fermi level, and states are counted down to −12 eV. A shell may have gaps between its marks, so its centre is a mean and needn't be a level. Weight in a distant band can pull a mark far out, and the centre too.", "Densities of states are of both spins, and are converged to about 5%, except beside narrow peaks and in dips. Those at the Fermi level are averaged over about 0.1 eV, so beside a steep edge they take in its tail."], "caution": "Some of these results are doubtful; see the notes after them.", "values": {"filled_shells": {"Ag 4d": {"electrons_per_atom": 9.9, "centre_eV": -5.16, "lower_mark_eV": -6.1, "upper_mark_eV": -4.1}}, "states_at_the_fermi_level_per_eV_per_atom": 0.28, "mean_states_per_eV_per_atom_in_ranges_from_the_fermi_level": {"−1.5 to 0 eV": 0.29, "−0.3 to 0 eV": 0.28, "0 to 0.3 eV": 0.27, "0 to 1.5 eV": 0.26}, "shares_at_the_fermi_level_percent": {"Ag 4d": 6, "the rest": 94}, "states_at_the_fermi_level_per_eV_per_atom_of_its_element": {"Ag 4d": 0.028}}, "structure": {"cell": {"a": 3.374, "c": 12.477}, "sites": [["Mg", "1a", 0, 0, 0], ["Mg", "2h", 0.5, 0.5, 0.3711], ["Ag", "1b", 0, 0, 0.5], ["Ag", "2g", 0, 0, 0.2494], ["Ag", "2h", 0.5, 0.5, 0.1227]], "relaxed_in": "r²SCAN", "starting_structure": "a calculated one from the Open Quantum Materials Database"}, "ground_state": {"method": "r²SCAN", "program": "our DFT code", "energy_above_hull_meV_per_atom": 13, "magnetic_order": "none"}, "notes_on_the_results": {"notes": ["Within 1.5 eV of the Fermi level the density of states, per eV and atom and averaged over about 0.1 eV, is highest (0.32) at −0.60 eV. Within 1.5 eV of the Fermi level it is lowest (0.22) at +1.05 eV.", "The rest of the states lies in shells that aren't named, such as most elements' outer s, or in no orbital, as between the atoms. At the Fermi level it is so large that the named shells are a poor description. Most metals' empty p shells aren't projected on, so their neighbours' counts and shares take in part of that weight."]}, "run_times": {"this_property": ["Our DFT code, r²SCAN single point with density of states (8 atoms, 363 k-points, 2,166-point k-mesh for the density of states): 11 s on 16 vCPUs (AMD EPYC)."]}}